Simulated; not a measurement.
{"formula": "Mg2Rh5AgB2", "space_group": "P4/mbm", "property": "optical response and colour of a metal", "method": {"name": "r²SCAN", "program": "dft", "known_error": "In our tests on 21 metals, its reflectance near 633 nm missed the measured one by 4 percentage points in the median, but by 19 to 28 in copper, TiN and AuAl₂, and in an earlier test by 38 in VN."}, "notes": ["The spectrum is that of independent particles, without local fields or spin–orbit coupling. The free electrons' damping isn't calculated, but taken as 0.1 eV. The transitions between bands are smeared by 0.1 eV, and their lifetimes, which would smooth peaks and dips, are left out.", "A reflectance is a flat surface's at normal incidence, and the colour is that of its mirror reflection in daylight. They and ε are means over polarisations. The film is free-standing and has that mean ε, and the sunlight is AM1.5G. The sphere is far smaller than the wavelength, and a value for a range is a mean over photon energy.", "The lowest plasmon is taken as the first energy at which ε₁ rises through zero with an ε₂ under 2, or under 5 if that zero is sharp. The strongest peak of energy loss can lie far higher. Over 8 eV ε₁ often grazes zero, so the plasmon can be many eV wide, and another zero could have counted. Its energy hasn't been tested against measurement."], "structure": {"cell": {"a": 9.547, "c": 2.921}, "sites": [["Mg", "4g", 0.1778, 0.6778, 0], ["Rh", "2c", 0, 0.5, 0.5], ["Rh", "8j", 0.0705, 0.2256, 0.5], ["Ag", "2a", 0, 0, 0], ["B", "4g", 0.3752, 0.8752, 0]], "relaxed_in": "r²SCAN", "starting_structure": "a calculated one from the Alexandria database"}, "values": {"unscreened_plasma_energy_of_free_electrons_eV": 4.56, "least_unscreened_plasma_energy_over_polarisations_eV": 2.48, "polarisation_of_plasmon_and_onset": "along c", "lowest_plasmon_eV": 15.25, "interband_onset_eV": null, "reflectance_percent": {"450 nm": 49, "550 nm": 55, "633 nm": 58, "650 nm": 59}, "permittivity_at_633_nm": {"ε1": -3.5, "ε2": 20}, "interband_ε2": {"0.5 eV": 42, "0.75 eV": 31, "1 eV": 31, "1.25 eV": 26, "1.5 eV": 26, "2 eV": 19, "3 eV": 11, "5 eV": 6.9}, "plasmonic_quality_−ε1/ε2_at_633_nm": 0.18, "colour_CIELAB": {"L*": 79, "a*": -1, "b*": 5, "C*": 5}, "sunlight_absorbed_by_an_opaque_piece_percent": 39, "daylight_through_a_10_nm_film_percent": 25, "width_of_hyperbolic_range_eV": 0.0, "absorption_of_a_small_sphere_in_water_um2_per_um3": {"400 to 700 nm": 18, "700 to 1350 nm": 4.9}, "mean_interband_ε2_from_800_to_2500_nm": 30}, "ground_state": {"method": "r²SCAN", "program": "dft", "energy_above_hull_meV_per_atom": 21, "magnetic_order": "none"}, "notes_on_the_results": {"notes": ["The free electrons' plasma energy is 4.56 eV (2.5 across c and 7.1 along c). The plasmon is given for light polarised along c, where the crystal conducts best. That polarisation's ε₁ first rises through zero at 4.34 eV, but with an ε₂ of 6.2 that is too damped to count as a plasmon. The lowest zero that is sharp, or has little loss, is the plasmon at 15.25 eV.", "For light polarised along c, the ε₂ of the transitions between bands is already over 1 at 0.3 eV, the lowest energy that is looked at, so no onset is given. A clear window, in which it stays under 1 just above the plasmon, is looked for only where the plasmon lies under 5 eV.", "The absorption of a small sphere of it in water has no strong, clear peak between 0.5 and 5 eV, but rises to 62 μm² per μm³ by 5 eV. The sphere's plasmon needs ε₁ near −3.5 and a small ε₂.", "From 4.87 eV to 6.94 eV, ε₁ is negative for one polarisation and positive for another, and that is the widest of several such stretches. But to count as hyperbolic it has to be larger in size than ε₂ in both, and no such range is 0.05 eV wide. Within that stretch it comes nearest at 5.36 eV, where ε is 1.3 + 6.1i across c and −1.2 + 5.6i along c."]}, "run_times": {"this_property": ["r²SCAN single point with independent-particle optics (20 atoms, 256 k-points, 268 bands, k·p interpolation between the k-points): 7.3 min on 4 vCPUs (Intel Xeon)."]}}